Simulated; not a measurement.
{"material": "amorphous MgSiO₃ on monolayer MoS₂", "family": "amorphous insulators on monolayer channels", "design": {"channel": "MoS2", "host": "Si", "guest": "Mg", "share": 0.5, "nitrogen": 0}, "what": "one periodic stack of amorphous MgSiO₃ and monolayer MoS₂, with two interfaces", "formula": "Mg27Mo12H8O85S24Si27", "method": "A stack is periodic, with one perfect trigonal prismatic sheet of 12 formula units between the two faces of a film of the insulator. The film was melted and quenched alone by the learned potential PET-MAD, with every mass set to 25 u, and four hydrogens on each face, which extra anions balance (two H₂O in an oxide). Restraints kept it within 21 Å, the anions apart, and each hydrogen on an anion near its face. That potential, with D3's dispersion, laid the sheet on the film and set the stack's height. Then r²SCAN+rVV10 relaxed its atoms for up to about eight steps at Γ, and r²SCAN at one other k-point lined up the sheet and the film's middle by the potentials at their atoms. The insulator's edges are medians over 6 cells of the glass alone, which PET-MAD quenched and r²SCAN relaxed. They are from PBE0 with 1/ε∞ of exact exchange, in one snapshot of PET-MAD's zero-point and 300 K vibrations. The sheet is cut from the 2H crystal, as r²SCAN+rVV10 relaxes that. Its edges are the free sheet's in HSE06, each moved as spin–orbit coupling moves r²SCAN's. The code is our DFT code, but for the crystal, the spin–orbit shifts and the glass's ε∞, which are VASP's.", "check_against_measurements": {"summary": "This method failed its check, against 20 barriers for holes by photoemission on MoS₂ and WS₂ of one or more layers. A change of insulator was 1.31 eV off (root mean square), where 0.5 was allowed and predicting no change gives 1.28. The values were 1.0 eV off, and the worst, one each of TiO₂ and ZnO, 2.5 eV. Three changes of channel on silica were 0.95 eV off, against 0.57. Six conduction edges by internal photoemission were from 0.4 eV too low to 1.4 eV too high. These figures are from before hydrogen was tethered to the anions in the melt. The channel's gap, which the barrier for electrons subtracts, is unchecked, as are the density, the permittivity and the bonds.", "properties": {}}, "caveats": ["The barriers rest on the dipoles of the film's faces, which the potential and the assumed amount of hydrogen set, and the standard errors leave that out. The potential feels no long-range field, and nothing keeps a film unpolarised. So a stack's barriers are for the film's middle, between faces whose own can differ by 2 eV. An insulator that is grown on a sheet may meet it quite differently, and its screening of the sheet's gap isn't included.", "A stack has a gap if r²SCAN gives it over 0.3 eV at its one k-point. The others are averaged in, and the mean is unsound if they are the majority.", "By our own rule, a cell is partly crystallised if its cations' strongest Bragg peak is over half a perfect crystal's. Glassy ones have 0.15 to 0.4 of it, and some lie between.", "The hybrid's gaps of these glasses can miss those of real films by about 2 eV either way. Silica's is 9.9 eV against a measured 8.9 (Afanas'ev and Stesmans, 2000).", "The quick quench leaves defects in some films, such as molecules of water, or silicon with under four anions."], "against_photoemission": "This very pair wasn't compared. In the check's SiO₂ on monolayer MoS₂, the insulator's conduction edge over the channel's valence edge is 1.41 eV above one group's measured value. In the check's SiO₂ on multilayer MoS₂, the insulator's conduction edge over the channel's valence edge is 0.97 eV above one group's measured value. This design may miss by another amount.", "this_stack": {"electron_barrier_ev": 2.51, "hole_barrier_ev": 3.262, "r2scan_gap_at_one_k_point_ev": 1.86}, "mean_of_all_stacks": {"electron_barrier_ev": 2.913, "hole_barrier_ev": 2.859, "percent_with_a_gap": 100.0}, "partly_crystallised": false, "strongest_bragg_peak_of_the_cations": 0.151, "closest_pair_across_without_hydrogen": {"atoms": "S–O", "angstrom": 2.98}, "hydrogens_on_no_anion": 0, "oxygens_with_two_or_more_hydrogens": 0, "silicons_with_under_four_anions": 0, "quench_ps": 15.0, "structure_from_learned_potential": {"lattice_angstrom": [[11.0, 0.0, 0.0], [-5.5, 9.526, 0.0], [0.0, 0.0, 25.831]], "sites_fractional": [["Mo", 0.1596, 0.6612, 0.067], ["S", 0.8271, 0.3272, 0.0082], ["S", 0.8255, 0.3278, 0.1284], ["Mo", 0.3267, 0.9963, 0.0665], ["S", 0.9933, 0.6602, 0.0067], ["S", 0.9939, 0.6621, 0.1273], ["Mo", 0.1605, 0.1612, 0.0674], ["S", 0.8271, 0.8283, 0.0067], ["S", 0.8276, 0.8286, 0.1272], ["Mo", 0.3287, 0.494, 0.0678], ["S", 0.9941, 0.1623, 0.0076], ["S", 0.9934, 0.1594, 0.128], ["Mo", 0.4949, 0.8279, 0.0662], ["S", 0.1599, 0.4919, 0.0093], ["S", 0.1614, 0.4958, 0.1278], ["Mo", 0.4935, 0.3281, 0.0673], ["S", 0.1606, 0.996, 0.0065], ["S", 0.1606, 0.9948, 0.1273], ["Mo", 0.661, 0.6619, 0.0671], ["S", 0.327, 0.3279, 0.0071], ["S", 0.327, 0.3273, 0.1278], ["Mo", 0.8276, 0.9946, 0.067], ["S", 0.4937, 0.6598, 0.0067], ["S", 0.4954, 0.6624, 0.1271], ["Mo", 0.66, 0.1609, 0.0677], ["S", 0.3267, 0.828, 0.0065], ["S", 0.3275, 0.8302, 0.1252], ["Mo", 0.8268, 0.4945, 0.0676], ["S", 0.4944, 0.162, 0.0069], ["S", 0.4927, 0.1611, 0.1274], ["Mo", 0.9942, 0.8284, 0.0668], ["S", 0.661, 0.4957, 0.0075], ["S", 0.6604, 0.4957, 0.1276], ["Mo", 0.9923, 0.3261, 0.0687], ["S", 0.6618, 0.9961, 0.0066], ["S", 0.6607, 0.9936, 0.1271], ["O", 0.5804, 0.2147, 0.3389], ["O", 0.7287, 0.6611, 0.448], ["Mg", 0.5255, 0.4915, 0.7769], ["O", 0.4072, 0.768, 0.8163], ["Mg", 0.2339, 0.4466, 0.7198], ["O", 0.0294, 0.4105, 0.7118], ["Mg", 0.7728, 0.1787, 0.8513], ["Mg", 0.1847, 0.321, 0.3578], ["O", 0.4967, 0.2798, 0.5067], ["O", 0.6378, 0.3955, 0.4232], ["O", 0.5501, 0.749, 0.4172], ["O", 0.1316, 0.2006, 0.6856], ["Mg", 0.0371, 0.7466, 0.8127], ["O", 0.3387, 0.0012, 0.3675], ["Si", 0.7655, 0.7588, 0.6176], ["O", 0.636, 0.6162, 0.6385], ["O", 0.2816, 0.0845, 0.6701], ["Si", 0.0251, 0.3733, 0.2854], ["Si", 0.2333, 0.8275, 0.3619], ["Si", 0.8731, 0.7659, 0.7242], ["O", 0.693, 0.5653, 0.3513], ["O", 0.1744, 0.8695, 0.6177], ["O", 0.6191, 0.7408, 0.5143], ["O", 0.1611, 0.5296, 0.8932], ["Si", 0.9977, 0.4508, 0.8652], ["O", 0.3004, 0.7742, 0.3149], ["O", 0.6325, 0.0472, 0.248], ["Si", 0.7092, 0.1817, 0.6563], ["Si", 0.5274, 0.2606, 0.8541], ["Mg", 0.7922, 0.3952, 0.5691], ["Mg", 0.8709, 0.7955, 0.5011], ["O", 0.138, 0.3137, 0.2778], ["O", 0.0633, 0.8221, 0.5061], ["O", 0.9095, 0.586, 0.4154], ["Si", 0.1227, 0.4942, 0.5355], ["O", 0.9259, 0.2072, 0.4482], ["Si", 0.6114, 0.2788, 0.4671], ["O", 0.0228, 0.376, 0.347], ["O", 0.2077, 0.9303, 0.8281], ["O", 0.3286, 0.8065, 0.6859], ["Mg", 0.8365, 0.1931, 0.515], ["Si", 0.6188, 0.8609, 0.5512], ["O", 0.6225, 0.3782, 0.5966], ["O", 0.5638, 0.3424, 0.7988], ["O", 0.795, 0.2595, 0.7785], ["O", 0.1411, 0.7858, 0.2405], ["O", 0.7483, 0.3114, 0.5], ["Mg", 0.4347, 0.4873, 0.6433], ["O", 0.6417, 0.7486, 0.8049], ["Mg", 0.1813, 0.2787, 0.5676], ["O", 0.8766, 0.8435, 0.6676], ["Si", 0.2136, 0.6994, 0.2609], ["Mg", 0.728, 0.4867, 0.6618], ["O", 0.6871, 0.2936, 0.6884], ["Si", 0.7572, 0.5572, 0.4068], ["Mg", 0.0266, 0.7155, 0.5778], ["O", 0.3575, 0.1835, 0.8622], ["O", 0.5546, 0.9632, 0.3652], ["O", 0.8523, 0.7346, 0.5732], ["O", 0.2102, 0.3824, 0.7936], ["O", 0.4572, 0.4985, 0.4634], ["Mg", 0.0519, 0.4681, 0.6376], ["Mg", 0.218, 0.0966, 0.3428], ["Mg", 0.0724, 0.6915, 0.4583], ["O", 0.7367, 0.2046, 0.5957], ["O", 0.2571, 0.1326, 0.763], ["O", 0.7245, 0.8754, 0.5988], ["O", 0.0924, 0.8185, 0.3378], ["O", 0.9943, 0.296, 0.8512], ["O", 0.5625, 0.0282, 0.6564], ["O", 0.4519, 0.5039, 0.849], ["O", 0.8865, 0.2884, 0.2514], ["O", 0.9716, 0.1759, 0.7636], ["Mg", 0.6112, 0.226, 0.7588], ["O", 0.1538, 0.6182, 0.5767], ["Si", 0.5098, 0.7484, 0.7756], ["Si", 0.6359, 0.8747, 0.3753], ["O", 0.0265, 0.5711, 0.8246], ["Si", 0.2859, 0.4053, 0.4708], ["O", 0.8718, 0.8957, 0.7589], ["Mg", 0.5387, 0.0372, 0.5742], ["O", 0.4007, 0.3633, 0.706], ["O", 0.4252, 0.5959, 0.75], ["O", 0.374, 0.3423, 0.5893], ["O", 0.8281, 0.1575, 0.687], ["O", 0.2246, 0.7514, 0.4136], ["Mg", 0.1308, 0.0365, 0.5005], ["Mg", 0.3221, 0.703, 0.6209], ["O", 0.0711, 0.1195, 0.3862], ["O", 0.9086, 0.5298, 0.6218], ["O", 0.2102, 0.4255, 0.4223], ["O", 0.7941, 0.9696, 0.3938], ["O", 0.542, 0.1282, 0.4379], ["O", 0.1077, 0.5348, 0.2628], ["O", 0.5643, 0.132, 0.8461], ["Mg", 0.5139, 0.8782, 0.2827], ["O", 0.4543, 0.0236, 0.7489], ["O", 0.6698, 0.0094, 0.5243], ["O", 0.0438, 0.5109, 0.4867], ["Si", 0.5782, 0.6584, 0.4591], ["O", 0.6083, 0.3603, 0.9026], ["O", 0.5747, 0.8722, 0.7314], ["Si", 0.2405, 0.0349, 0.6086], ["Si", 0.9072, 0.27, 0.7374], ["Mg", 0.7436, 0.7225, 0.3054], ["O", 0.7502, 0.6074, 0.7295], ["O", 0.3443, 0.2954, 0.3494], ["Si", 0.9406, 0.0768, 0.425], ["O", 0.1019, 0.12, 0.8385], ["O", 0.1431, 0.0785, 0.5774], ["Mg", 0.5352, 0.3601, 0.349], ["Mg", 0.1955, 0.875, 0.6946], ["O", 0.8865, 0.8098, 0.8473], ["Mg", 0.3094, 0.5535, 0.8386], ["Mg", 0.0187, 0.4058, 0.42], ["O", 0.9006, 0.7796, 0.2654], ["O", 0.0239, 0.3413, 0.5661], ["Si", 0.7979, 0.8798, 0.8172], ["Mg", 0.404, 0.9476, 0.8217], ["Si", 0.2286, 0.0882, 0.8238], ["O", 0.7911, 0.0055, 0.8426], ["Si", 0.4773, 0.9298, 0.7065], ["O", 0.4698, 0.8272, 0.5757], ["Si", 0.4765, 0.2896, 0.5683], ["O", 0.6261, 0.8051, 0.3189], ["O", 0.0273, 0.787, 0.7368], ["O", 0.2234, 0.2475, 0.4929], ["O", 0.2704, 0.5165, 0.6473], ["Mg", 0.9386, 0.0492, 0.7008], ["Si", 0.0767, 0.2426, 0.814], ["O", 0.1486, 0.0243, 0.2747], ["Si", 0.5128, 0.0858, 0.3762], ["O", 0.4012, 0.1114, 0.5814], ["O", 0.2637, 0.486, 0.5225], ["O", 0.8487, 0.3721, 0.8928], ["O", 0.3628, 0.7355, 0.2311], ["Si", 0.0641, 0.8577, 0.2764], ["Si", 0.2705, 0.204, 0.7065], ["O", 0.9442, 0.9856, 0.4749], ["H", 0.8019, 0.1948, 0.2567], ["H", 0.1177, 0.2306, 0.2584], ["H", 0.3705, 0.7516, 0.194], ["H", 0.6, 0.1124, 0.2426], ["H", 0.7083, 0.3821, 0.9034], ["H", 0.1668, 0.4966, 0.9276], ["H", 0.8825, 0.8109, 0.8846], ["H", 0.5128, 0.5195, 0.8779]]}, "structure_after_r2scan": {"lattice_angstrom": [[11.0, 0.0, 0.0], [-5.5, 9.526, 0.0], [0.0, 0.0, 25.831]], "sites_fractional": [["Mo", 0.0907, 0.6242, 0.0679], ["S", 0.757, 0.2898, 0.0089], ["S", 0.7565, 0.2901, 0.13], ["Mo", 0.2579, 0.9584, 0.0678], ["S", 0.9235, 0.6235, 0.0077], ["S", 0.9257, 0.6246, 0.1291], ["Mo", 0.0909, 0.1241, 0.0687], ["S", 0.7584, 0.7907, 0.008], ["S", 0.7593, 0.7916, 0.1291], ["Mo", 0.2573, 0.4564, 0.0688], ["S", 0.9243, 0.1247, 0.0082], ["S", 0.924, 0.1232, 0.1297], ["Mo", 0.4245, 0.7913, 0.0673], ["S", 0.0888, 0.4544, 0.0093], ["S", 0.0907, 0.4578, 0.1292], ["Mo", 0.4247, 0.2912, 0.0688], ["S", 0.0907, 0.9581, 0.0077], ["S", 0.0917, 0.9574, 0.129], ["Mo", 0.5922, 0.6247, 0.0689], ["S", 0.258, 0.2906, 0.0081], ["S", 0.2575, 0.2903, 0.1294], ["Mo", 0.7582, 0.9576, 0.0684], ["S", 0.4248, 0.6229, 0.0079], ["S", 0.424, 0.6245, 0.1282], ["Mo", 0.5908, 0.1242, 0.069], ["S", 0.2574, 0.7913, 0.007], ["S", 0.2577, 0.7915, 0.1271], ["Mo", 0.7579, 0.4572, 0.0689], ["S", 0.4257, 0.1258, 0.0079], ["S", 0.4236, 0.1236, 0.1292], ["Mo", 0.9251, 0.7908, 0.0685], ["S", 0.5915, 0.4586, 0.0089], ["S", 0.5917, 0.4578, 0.1296], ["Mo", 0.9226, 0.2893, 0.0695], ["S", 0.5923, 0.959, 0.0077], ["S", 0.5906, 0.9565, 0.1286], ["O", 0.591, 0.2217, 0.3382], ["O", 0.7446, 0.6721, 0.4463], ["Mg", 0.55, 0.4989, 0.7755], ["O", 0.4235, 0.77, 0.8131], ["Mg", 0.2449, 0.4516, 0.7199], ["O", 0.0438, 0.4194, 0.7119], ["Mg", 0.791, 0.1829, 0.8526], ["Mg", 0.1992, 0.333, 0.3565], ["O", 0.5128, 0.2933, 0.5069], ["O", 0.6524, 0.4061, 0.4226], ["O", 0.5642, 0.7579, 0.4153], ["O", 0.1607, 0.2206, 0.6888], ["Mg", 0.0546, 0.7513, 0.8132], ["O", 0.3503, 0.0118, 0.3694], ["Si", 0.7839, 0.768, 0.6166], ["O", 0.6537, 0.6264, 0.6379], ["O", 0.2954, 0.0905, 0.6697], ["Si", 0.0468, 0.3891, 0.282], ["Si", 0.2473, 0.8392, 0.3603], ["Si", 0.8903, 0.7735, 0.7238], ["O", 0.7067, 0.575, 0.3501], ["O", 0.1872, 0.8779, 0.6166], ["O", 0.6367, 0.7523, 0.5128], ["O", 0.182, 0.5315, 0.8959], ["Si", 0.0177, 0.4553, 0.8681], ["O", 0.3188, 0.7962, 0.312], ["O", 0.654, 0.0871, 0.2548], ["Si", 0.7278, 0.1901, 0.6563], ["Si", 0.5474, 0.2659, 0.8554], ["Mg", 0.8073, 0.4042, 0.5694], ["Mg", 0.8859, 0.808, 0.4999], ["O", 0.1547, 0.3234, 0.2759], ["O", 0.0792, 0.8347, 0.5042], ["O", 0.9234, 0.5937, 0.4138], ["Si", 0.1381, 0.505, 0.5342], ["O", 0.9375, 0.2185, 0.4454], ["Si", 0.6262, 0.291, 0.4672], ["O", 0.0431, 0.3941, 0.3438], ["O", 0.2259, 0.937, 0.8275], ["O", 0.3447, 0.8152, 0.6845], ["Mg", 0.8534, 0.2042, 0.5137], ["Si", 0.6373, 0.8715, 0.5506], ["O", 0.637, 0.3829, 0.5978], ["O", 0.5879, 0.3513, 0.8009], ["O", 0.8123, 0.2652, 0.7798], ["O", 0.1511, 0.7946, 0.2395], ["O", 0.7632, 0.3224, 0.4998], ["Mg", 0.4533, 0.4965, 0.6452], ["O", 0.6604, 0.7571, 0.8017], ["Mg", 0.1999, 0.2927, 0.567], ["O", 0.8958, 0.8504, 0.6668], ["Si", 0.234, 0.7171, 0.2582], ["Mg", 0.742, 0.4933, 0.6623], ["O", 0.7084, 0.3026, 0.6892], ["Si", 0.7715, 0.5672, 0.4055], ["Mg", 0.0423, 0.7247, 0.5762], ["O", 0.3771, 0.191, 0.8628], ["O", 0.5667, 0.9738, 0.3658], ["O", 0.8675, 0.7415, 0.5715], ["O", 0.2281, 0.3921, 0.7941], ["O", 0.4726, 0.51, 0.4623], ["Mg", 0.0667, 0.4777, 0.6373], ["Mg", 0.2299, 0.1066, 0.3424], ["Mg", 0.0867, 0.7026, 0.4566], ["O", 0.756, 0.2147, 0.5957], ["O", 0.2836, 0.143, 0.7634], ["O", 0.745, 0.8859, 0.5974], ["O", 0.1063, 0.8313, 0.3368], ["O", 0.0123, 0.3009, 0.8523], ["O", 0.5796, 0.038, 0.6559], ["O", 0.4754, 0.5148, 0.8475], ["O", 0.9095, 0.3094, 0.2471], ["O", 0.9909, 0.1858, 0.7635], ["Mg", 0.6292, 0.2333, 0.7593], ["O", 0.1704, 0.6278, 0.5762], ["Si", 0.5262, 0.7508, 0.7722], ["Si", 0.6485, 0.8851, 0.3739], ["O", 0.0484, 0.5774, 0.8277], ["Si", 0.3013, 0.4164, 0.4696], ["O", 0.8942, 0.9066, 0.7581], ["Mg", 0.5557, 0.0467, 0.5738], ["O", 0.4357, 0.3687, 0.7052], ["O", 0.4447, 0.5982, 0.7463], ["O", 0.3905, 0.3531, 0.5897], ["O", 0.8466, 0.1653, 0.6871], ["O", 0.2359, 0.7558, 0.4105], ["Mg", 0.1455, 0.0489, 0.4996], ["Mg", 0.3399, 0.7089, 0.62], ["O", 0.0833, 0.1298, 0.3849], ["O", 0.9245, 0.5396, 0.6216], ["O", 0.2236, 0.4353, 0.4215], ["O", 0.807, 0.9781, 0.3925], ["O", 0.5555, 0.1398, 0.4383], ["O", 0.1392, 0.5508, 0.2592], ["O", 0.5826, 0.1364, 0.8474], ["Mg", 0.537, 0.9024, 0.2796], ["O", 0.4756, 0.0306, 0.7492], ["O", 0.6872, 0.0201, 0.5238], ["O", 0.0596, 0.5231, 0.4857], ["Si", 0.5941, 0.6695, 0.4576], ["O", 0.6265, 0.3635, 0.9047], ["O", 0.5901, 0.875, 0.7281], ["Si", 0.2544, 0.0434, 0.608], ["Si", 0.9234, 0.2779, 0.7379], ["Mg", 0.7573, 0.7349, 0.3049], ["O", 0.7652, 0.616, 0.7297], ["O", 0.357, 0.3039, 0.3497], ["Si", 0.9529, 0.0873, 0.4235], ["O", 0.122, 0.1277, 0.8375], ["O", 0.1581, 0.0896, 0.5772], ["Mg", 0.5479, 0.3699, 0.348], ["Mg", 0.2094, 0.8798, 0.6934], ["O", 0.8997, 0.809, 0.845], ["Mg", 0.3298, 0.5614, 0.8401], ["Mg", 0.0338, 0.4192, 0.4176], ["O", 0.9143, 0.7932, 0.2645], ["O", 0.039, 0.3515, 0.5643], ["Si", 0.8157, 0.8858, 0.8159], ["Mg", 0.4226, 0.9516, 0.8218], ["Si", 0.2492, 0.0959, 0.8239], ["O", 0.811, 0.0111, 0.8425], ["Si", 0.4941, 0.937, 0.7055], ["O", 0.4887, 0.8363, 0.5757], ["Si", 0.4915, 0.2989, 0.5688], ["O", 0.6397, 0.8193, 0.3168], ["O", 0.043, 0.7906, 0.7366], ["O", 0.2398, 0.2593, 0.4923], ["O", 0.2847, 0.5216, 0.6471], ["Mg", 0.9642, 0.0624, 0.7009], ["Si", 0.0955, 0.2503, 0.8141], ["O", 0.1643, 0.0363, 0.2737], ["Si", 0.5241, 0.0952, 0.3771], ["O", 0.4151, 0.1201, 0.5806], ["O", 0.2796, 0.4973, 0.5215], ["O", 0.8705, 0.3781, 0.897], ["O", 0.3863, 0.7643, 0.2283], ["Si", 0.078, 0.8697, 0.2752], ["Si", 0.2977, 0.215, 0.7072], ["O", 0.9581, 0.9989, 0.4742], ["H", 0.8185, 0.2182, 0.2521], ["H", 0.1343, 0.2395, 0.257], ["H", 0.3941, 0.7059, 0.2017], ["H", 0.6289, 0.149, 0.2727], ["H", 0.7267, 0.3861, 0.906], ["H", 0.1849, 0.492, 0.9291], ["H", 0.8719, 0.7814, 0.8805], ["H", 0.5243, 0.5131, 0.878]]}, "definitions": "The barrier for holes is the channel's valence edge less the insulator's, and that for electrons is the insulator's conduction edge less the channel's. By our own rule, the glass's valence edge passes over one filled level for every 20 anions, which in oxides usually puts it 0.2 to 0.7 eV under the highest, and with nitrogen can put it further. Its conduction edge passes over up to as many empty levels that are spread over fewer than ten atoms.", "run_times": ["r²SCAN and HSE06 on the channel in our DFT code, 2 runs (3 to 12 atoms): 8 to 30 s each on 16 vCPUs (AMD EPYC, Intel Xeon).", "melt, quench and vibrations of the glass with PET-MAD, 6 runs (120 atoms): 3,242 to 4,259 s each on 4 vCPUs (AMD EPYC).", "r²SCAN relaxation of the glass in our DFT code, 6 runs (120 atoms): 161 to 710 s each on 16 vCPUs (Intel Xeon).", "levels of the glass in our DFT code, once with HSE06 and twice with dielectric-dependent PBE0, 6 runs (120 atoms): 285 to 844 s each on 16 vCPUs (AMD EPYC, Intel Xeon).", "melt and quench of the film with PET-MAD, 16 runs (147 atoms): 1,619 to 2,814 s each on 4 vCPUs (AMD EPYC).", "relaxation of the sheet on the film with PET-MAD and D3, 16 runs (183 atoms): 581 to 711 s each on 4 vCPUs (AMD EPYC).", "r²SCAN+rVV10 relaxation of the stack in our DFT code, 16 runs (183 atoms): 52 to 337 s each on 16 vCPUs (AMD EPYC, Intel Xeon)."]}